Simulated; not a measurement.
{"formula": "SrCoNiGe2", "space_group": "I-4m2", "property": "altermagnetism and spin splitting", "method": {"name": "r²SCAN", "program": "dft", "known_error": "Its classing of a given order agreed with a second analysis for all 137 antiferromagnets in our tests, so it is as sure as the calculated order and structure."}, "notes": ["In the calculated order, spins are opposed in all of the Co–Co pairs at 4.11 Å and in none at 5.81 Å. The real crystal's pattern can be another.", "The remaining notes are on the crystal's structure and ground state.", "r²SCAN can give a metal moments that are too large, or that the real one lacks, and can choose the wrong order."], "values": {"is_altermagnet": false, "largest_spin_moment_within_a_sphere_μB": 1.39}, "structure": {"cell": {"a": 4.111, "c": 10.577}, "sites": [["Sr", "2a", 0, 0, 0], ["Co", "2c", 0, 0.5, 0.25], ["Ni", "2d", 0, 0.5, 0.75], ["Ge", "4e", 0, 0, 0.3584]], "relaxed_in": "r²SCAN", "starting_structure": "a calculated one from the Open Quantum Materials Database"}, "ground_state": {"method": "r²SCAN", "program": "dft", "energy_above_hull_meV_per_atom": 0, "magnetic_order": "antiferromagnetic"}, "notes_on_the_results": {"notes": ["It isn't an altermagnet, since a translation takes one spin's atoms to the other's, which makes the two spins' bands the same at every k-point. None of the orders that were searched is one."]}}